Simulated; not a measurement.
{"formula": "Pd13Te3", "space_group": "Fd-3m", "property": "electric field gradients and quadrupole couplings", "method": {"name": "r²SCAN", "program": "our DFT code", "known_error": "In our tests on 74 crystals, 83 quadrupole couplings of various elements lay typically 10% from the measured ones, and within 25% four times in five, though small ones can be far off."}, "notes": ["The gradients are for atoms at rest. Vzz is the tensor's principal value of largest size. A coupling is the size of eQVzz/h, for the isotope's tabulated quadrupole moment Q (Stone, IAEA, INDC(NDS)-0833, 2021). A site's number counts its element's sites in the structure's order.", "Spin–orbit coupling is left out, which can move the gradients at and beside Te. In our tests it moved some heavy elements' by next to nothing, and Bi's in Bi₂Se₃ by over half."], "caution": "Some of these results are doubtful; see the notes after them.", "structure": {"origin_choice": 2, "cell": {"a": 12.788}, "sites": [["Pd", "8a", 0.125, 0.125, 0.125], ["Pd", "16d", 0.5, 0.5, 0.5], ["Pd", "32e", 0.2605, 0.2605, 0.2605], ["Pd", "48f", 0.3623, 0.125, 0.125], ["Te", "8b", 0.375, 0.375, 0.375], ["Te", "16c", 0, 0, 0]], "relaxed_in": "r²SCAN", "starting_structure": "a measured one from the Crystallography Open Database"}, "values": {"sites": {"Pd1": {"Vzz_1e21_V_per_m2": 0.0}, "Pd2": {"Vzz_1e21_V_per_m2": 9.24, "asymmetry": 0.0, "Vzz_axis": "along ⟨111⟩ (towards a neighbouring Te)", "isotope": "105Pd", "quadrupole_coupling_size_MHz": 147, "highest_NQR_line_MHz": 44.2}, "Pd3": {"Vzz_1e21_V_per_m2": 6.16, "asymmetry": 0.0, "Vzz_axis": "along ⟨111⟩ (towards a neighbouring Te)", "isotope": "105Pd", "quadrupole_coupling_size_MHz": 98.4, "highest_NQR_line_MHz": 29.5}, "Pd4": {"Vzz_1e21_V_per_m2": -5.44, "asymmetry": 0.75, "Vzz_axis": "along ⟨110⟩", "isotope": "105Pd", "quadrupole_coupling_size_MHz": 86.8, "highest_NQR_line_MHz": 23.9}, "Te1": {"Vzz_1e21_V_per_m2": 0.0}, "Te2": {"Vzz_1e21_V_per_m2": null}}}, "ground_state": {"method": "r²SCAN", "program": "our DFT code", "energy_above_hull_meV_per_atom": 9, "magnetic_order": "none"}, "notes_on_the_results": {"notes": ["In 10²¹ V/m², Vzz comes out as +2.28 (asymmetry 0.00) at Te2. That isn't given as a value, since it changes much with the k-points.", "At Pd3, a coarser mesh of k-points changes the gradient by 5%.", "By Löwdin's projections, Pd2's d orbitals hold 9.44 electrons, and dxy + dx²−y² − (dxz + dyz)/2 − dz² is +0.13, with z along the axis of Vzz; Pd3's d orbitals hold 9.41 electrons, and dxy + dx²−y² − (dxz + dyz)/2 − dz² is +0.12, with z along the axis of Vzz; Pd4's d orbitals hold 9.40 electrons, and dxy + dx²−y² − (dxz + dyz)/2 − dz² is −0.09, with z along the axis of Vzz. These counts move charge from anions to cations, so they compare only between sites with like neighbours, and to about 0.03 electron. A positive imbalance makes Vzz more positive, but uneven p orbitals, which aren't counted, often outweigh it.", "The gradient at Pd2, Pd3 and Pd4 is what is left of large parts that cancel. In our repeats of gradients over 0.3 × 10²¹ V/m² that passed our other checks, our DFT code's and VASP's sizes differed by over a quarter at 3 of 36 sites of Pd and 12 of 55 of Pt."]}, "run_times": {"this_property": ["Our DFT code, r²SCAN single point with electric field gradients (32 atoms, 6×6×6 k-mesh): 18 s on 16 vCPUs (AMD EPYC).", "Our DFT code, r²SCAN single point with electric field gradients (32 atoms, 5×5×5 k-mesh): 36 s on 4 vCPUs (AMD EPYC).", "Our DFT code, r²SCAN single point (32 atoms, 6×6×6 k-mesh): 32 s on 16 vCPUs (AMD EPYC).", "Together these used 16 vCPU-minutes."]}}